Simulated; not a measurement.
{"formula": "SrCuSF", "space_group": "P4/nmm", "property": "orbital make-up of the electronic states", "method": {"name": "r²SCAN, with Löwdin's projections of the states", "program": "our DFT code", "known_error": "In our tests on 61 crystals, our DFT code and VASP agreed within 0.05 eV on a centre and 1 point on a share nine times in ten, but another choice of orbitals often changes a share by 10 to 60% of itself, and typically moves a centre by 0.1 eV, or by 0.3 for an early metal's d and 0.7 for a metal's p."}, "notes": ["Our DFT code projects the states on free atoms' orbitals, made orthogonal by Löwdin's method, and our own script averages over energy, so counts and shares are approximate.", "A shell's centre is the mean energy of the middle 80% of its filled states, over all its element's atoms, and its marks are the means around their 10% and 90% points. Its count includes its share of the bonds, so a formally empty shell has one too.", "What a shell has below the lowest energy that is counted, as in the 2s bands of N, O and F, is left out, so its count can be short.", "Energies are from the valence-band top, and states are counted down to −12 eV. A shell may have gaps between its marks, so its centre is a mean and needn't be a level. Weight in a distant band can pull a mark far out, and the centre too.", "The shares of the highest filled and the lowest empty state are means over any states that are degenerate with them. Those within 0.3 eV can differ, since a flatter band nearby can outweigh that state.", "The empty d shell of Sr is projected on for the shares, and not for the counts.", "The d shell of Sr is wide enough to take in part of the neighbours' states, so its weight in the filled states can be too high.", "The remaining notes are on the crystal's structure and ground state.", "r²SCAN puts Cu's and Ag's filled d levels too high, so such a compound's gap is typically 0.6 to 1.1 eV too narrow, and can close."], "caution": "Some of these results are doubtful; see the notes after them.", "structure": {"origin_choice": 2, "cell": {"a": 3.935, "c": 8.663}, "sites": [["Sr", "2c", 0.25, 0.25, 0.3308], ["Cu", "2a", 0.75, 0.25, 0], ["S", "2c", 0.25, 0.25, 0.8396], ["F", "2b", 0.75, 0.25, 0.5]], "relaxed_in": "r²SCAN", "starting_structure": "a calculated one from the Materials Project"}, "values": {"filled_shells": {"Cu 3d": {"electrons_per_atom": 9.8, "centre_eV": -1.98, "lower_mark_eV": -3.8, "upper_mark_eV": -0.7}, "S 3p": {"electrons_per_atom": 5.2, "centre_eV": -3.76, "lower_mark_eV": -5.6, "upper_mark_eV": -0.7}, "F 2p": {"electrons_per_atom": 5.8, "centre_eV": -5.87, "lower_mark_eV": -6.5, "upper_mark_eV": -5.1}}, "shares_within_0.3_eV_of_the_valence_band_top_percent": {"Cu 3d": 50, "S 3p": 44, "Sr 4d": 3, "the rest": 2}, "shares_within_0.3_eV_of_the_conduction_band_bottom_percent": {"S 3p": 13, "Sr 4d": 2, "F 2p": 1, "the rest": 84}, "shares_of_the_highest_filled_state_percent": {"S 3p": 49, "Cu 3d": 48, "Sr 4d": 2, "the rest": 1}, "shares_of_the_lowest_empty_state_percent": {"S 3p": 10, "Sr 4d": 1, "the rest": 89}}, "ground_state": {"method": "r²SCAN", "program": "our DFT code", "energy_above_hull_meV_per_atom": 0, "magnetic_order": "none"}, "notes_on_the_results": {"notes": ["The rest of the states lies in shells that aren't named, such as most elements' outer s, or in no orbital, as between the atoms. At the conduction-band bottom it is so large that the named shells are a poor description. Most metals' empty p shells aren't projected on, so their neighbours' counts and shares take in part of that weight."]}, "run_times": {"this_property": ["Our DFT code, r²SCAN single point with density of states, 2 runs (8 atoms, 147 k-points, 1,372-point k-mesh for the density of states): 4 to 5 s each on 16 vCPUs (AMD EPYC).", "Of these, the runs added for the analysis of the shells used 80 vCPU-seconds.", "Of these, the runs added for the analysis of the band edges used 64 vCPU-seconds."]}}